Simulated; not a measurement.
{"formula": "CdS", "space_group": "P6_3mc", "property": "a dopant's or impurity's charge states, levels and formation energy", "of": {"defect": "H on S's site"}, "series": ["Guests on S's site in CdS (P6_3mc)", "H on S's site in different crystals"], "results": {"r²SCAN+rVV10": {"method": {"name": "r²SCAN+rVV10 supercell at one k-point, searched from several starting structures in PBEsol, corrected for its size, and set against HSE06's band edges, with the energies of the states that are stable or nearly so from a larger supercell of 96 atoms", "program": "VASP 6.6.1 for the supercells and the alignment of the band edges, and our DFT code for the host's permittivities, gap in HSE06 and competing phases, with our own scripts for the search, the relaxations and the size correction", "known_error": "As it's run here, 16 levels of single donors were 0.12 eV from measured ones on average, or 39% of their mean depth. It gave no value for 4 more, which may be the harder ones. The tests of the method as it's run here weren't blind: the calculation, and our rules for which values count, were refined after results on those cases had been seen, though nothing was fitted to them. With earlier builds and no larger supercell, a blind test missed our pass mark on 20 donors, whose depths were 0.15 eV from measured ones on average (75% of the mean depth). Formation energies were checked only for 8 interstitial 3d metals in Si, and were 0.43 eV (16%) from measured ones on average, and mostly too low.", "formation_energies": "They are VASP's, all raised by 0.05 eV, which is our DFT code's difference from it on single points at a charge of +1, each with its own elements. That is because VASP's PAW files here are lighter. At a charge of −1 the shifted energy still lies about 0.12 eV below our DFT code's."}, "values": {"host_band_gap_in_HSE06_eV": 2.23, "stable_charges": [1, -1], "transition_levels": [{"charges": "+1/-1", "above_valence_band_eV": 2.01, "below_conduction_band_eV": 0.22}], "formation_energy_with_fermi_level_at_valence_band_top_eV": {"+1": 0.49, "-1": 4.51}, "formation_energy_with_fermi_level_in_mid_gap_eV": 1.61, "growth_for_these_energies": {"favours_the_defect": "most", "chemical_potentials_from_elements_at_0_K_eV": {"H": -0.71, "S": -1.57}, "in_equilibrium_with": ["elemental Cd", "H₂ gas at 1000 K and 1 bar"]}}, "bader_charges": {"method": "Bader's partition of r²SCAN+rVV10's density in our DFT code, on VASP's structures and spins, in units of e. They are usually much smaller than formal charges.", "by_the_cell's_charge": {"+1": {"guest": -0.41, "atom_that_it_replaces": -0.94, "nearest_neighbours": [{"element": "Cd", "count": 2, "mean_charge": 0.92, "in_the_perfect_crystal": 0.94}]}, "−1": {"guest": -0.4, "atom_that_it_replaces": -0.94, "nearest_neighbours": [{"element": "Cd", "count": 2, "mean_charge": 0.85, "in_the_perfect_crystal": 0.94}]}}}, "second_code": {"method": "Our DFT code repeated the stable states in r²SCAN+rVV10 as single points on VASP's structures and spins, with its own PAW files and its own energies of the elements. It then searched each for a lower electronic state, with the spin free and the atoms held. The structures, the band edges, any change in a larger supercell and any hydrogen-like estimate are taken from the first calculation, so those aren't checked.", "levels_above_valence_band": {"(+1/−1)": {"VASP_eV": 2.01, "dft_eV": 2.07, "difference_as_percent_of_the_gap": 2.6}}, "formation_energy_from_the_elements_in_mid_gap": {"VASP_eV": 2.42, "dft_eV": 2.47, "difference_as_percent": 1.9}, "search_by_charge": {"+1": "It found no state more than 0.05 eV lower.", "−1": "It found no state more than 0.05 eV lower."}}}, "HSE06": {"method": {"name": "HSE06 supercell at one k-point, with the atoms relaxed from where r²SCAN+rVV10 left them after a search in PBEsol, and corrected for its size, with r²SCAN+rVV10's changes of energy in a larger supercell of 96 atoms", "program": "Our DFT code, after the semilocal runs in VASP 6.6.1, with our own scripts for the search, the relaxations and the size correction", "known_error": "As it's run here, 19 levels of single donors were 0.10 eV from measured ones on average, or 32% of their mean depth. It gave no value for 1 more, which may be the harder ones. The tests of the method as it's run here weren't blind: the calculation, and our rules for which values count, were refined after results on those cases had been seen, though nothing was fitted to them. With an earlier build of VASP, no larger supercell and the atoms held, a blind test missed our pass mark on 20 donors, whose depths were 0.13 eV from measured ones on average (59% of the mean depth)."}, "values": {"host_band_gap_eV": 2.23, "stable_charges": [1, 0], "transition_levels": [{"charges": "+1/0", "rests_on": "a hydrogen-like model with r²SCAN's band mass", "above_valence_band_eV": 2.2, "below_conduction_band_eV": 0.03, "kind": "shallow donor"}]}}, "DD-RSH-CAM": {"method": {"name": "DD-RSH-CAM supercell at one k-point, with the atoms relaxed from where r²SCAN+rVV10 left them after a search in PBEsol, and corrected for its size, with r²SCAN+rVV10's changes of energy in a larger supercell of 96 atoms", "program": "Our DFT code, after the semilocal runs in VASP 6.6.1, with our own scripts for the search, the relaxations and the size correction", "known_error": "As it's run here, 20 levels of single donors were 0.15 eV from measured ones on average, or 50% of their mean depth, and mostly too deep. The tests of the method as it's run here weren't blind: the calculation, and our rules for which values count, were refined after results on those cases had been seen, though nothing was fitted to them. With an earlier build of VASP, no larger supercell and the atoms held, a blind test missed our pass mark on 17 donors, whose depths were 0.19 eV from measured ones on average (79% of the mean depth)."}, "values": {"host_band_gap_eV": 2.81, "stable_charges": [1, -1], "transition_levels": [{"charges": "+1/-1", "above_valence_band_eV": 2.65, "below_conduction_band_eV": 0.16}]}}}, "agreement": "The functionals r²SCAN+rVV10, HSE06 and DD-RSH-CAM agree that this defect can turn positive (a donor level), but not on whether it can also turn negative (an acceptor level): in r²SCAN+rVV10 and DD-RSH-CAM it is stable at a charge of +1 and −1; in HSE06 at +1 and 0. A level counts here however deep it is, and needn't dope the crystal. The one level that can be compared is (+1/−1): r²SCAN+rVV10 and DD-RSH-CAM put it 90% and 94% of the way up their gaps, and differ by 4% of the gap. These results aren't independent: the hybrids start from r²SCAN+rVV10's structures and spins, or from each other's, and try no other charge, and r²SCAN+rVV10 takes HSE06's band edges.", "formation_energy_from_the_elements_in_mid_gap": {"about": "The guest comes from its element at 0 K, and any atom that it replaces returns to its own, so no compound limits their chemical potentials. The Fermi level is in the middle of HSE06's gap, and each method has its own lowest charge there. The elements have r²SCAN's structures and magnetic orders in each method, but for weak moments and moves worth under 0.05 eV, and any change that r²SCAN found in a larger supercell is added in each. Unless it's noted otherwise, the r²SCAN and rev-vdW-DF2 values are VASP's, shifted by our DFT code's difference from it on single points in r²SCAN. The HSE06 value comes from the same code and supercells as its levels, with no dispersion forces. The rev-vdW-DF2 value comes from single points in VASP on r²SCAN's structures and spins, at each charge within 0.5 eV of the lowest in r²SCAN. HSE06's and rev-vdW-DF2's formation energies haven't been checked against measurements.", "r²SCAN+rVV10": {"program": "VASP, shifted towards our DFT code", "charge": 1, "energy_eV": 2.47}, "HSE06": {"program": "our DFT code", "charge": 1, "energy_eV": 2.23, "by_charge_with_fermi_level_at_valence_band_top_eV": {"+1": 1.11}}, "rev-vdW-DF2": {"program": "VASP, shifted towards our DFT code", "charge": 1, "energy_eV": 2.23}, "agreement": {"on_the_sign": "they agree", "spread_eV": 0.24, "spread_as_percent_of_the_mean_size": 10}}, "explaining_quantities": {"about": "These are for the first supercell, and the charges that came out stable, except those whose energy is only an estimate. Each functional relaxes from the last one's structure, and stops once it's predicted to gain under 8 meV more (16 in r²SCAN, after its first step), so distances may be a few hundredths of an Å off its own minimum, or still the last one's. One k-point can split bonds that should be equal, by as much as 6% for a soft centre in a narrow gap, and so a splitting of that size doesn't show a real distortion. A guest's move off its site may be false too. Orbitals are Kohn–Sham ones at the supercell's one k-point, which misses the band edges, and count from that functional's own valence-band top with no correction for the cell's charge, so they aren't transition levels. The nearest atoms needn't all be bonded.", "host_band_edges_on_r²SCAN+rVV10's_structure_with_the_mean_potentials_aligned": {"r²SCAN+rVV10": {"valence_band_top_eV": 0.0, "conduction_band_bottom_eV": 1.6}, "HSE06": {"valence_band_top_eV": -0.38, "conduction_band_bottom_eV": 1.85}}, "host_static_permittivity_in_r²SCAN_principal_values": [8.5, 8.5, 9.1], "r²SCAN+rVV10": {"moments_and_shares": "within VASP's atomic spheres", "nearest_atoms_of_the_replaced_atom_Å": {"Cd": [2.53, 2.53, 2.53, 2.54]}, "by_charge": {"+1": {"nearest_atoms_Å": {"Cd": [1.92, 1.92, 3.57, 3.59]}, "guest_off_its_site_Å": 0.68, "largest_move_of_a_host_atom_Å": 0.64, "the_cell's_moment_μB": 0, "highest_filled_orbital": {"eV": -0.25, "percent_on_the_guest": 0}, "lowest_empty_orbital": {"eV": 2.41, "percent_on_the_guest": 1}}, "-1": {"nearest_atoms_Å": {"Cd": [1.8, 1.89], "S": [3.22, 3.24]}, "guest_off_its_site_Å": 1.64, "largest_move_of_a_host_atom_Å": 0.71, "the_cell's_moment_μB": 0, "highest_filled_orbital": {"eV": 0.68, "percent_on_the_guest": 8}, "lowest_empty_orbital": {"eV": 2.71, "percent_on_the_guest": 1}}}}, "HSE06": {"moments_and_shares": "Hirshfeld's and Voronoi's, in our DFT code", "nearest_atoms_of_the_replaced_atom_Å": {"Cd": [2.53, 2.53, 2.53, 2.54]}, "by_charge": {"+1": {"nearest_atoms_Å": {"Cd": [1.94, 1.96, 3.54, 3.59]}, "guest_off_its_site_Å": 0.66, "largest_move_of_a_host_atom_Å": 0.65, "the_cell's_moment_μB": 0, "highest_filled_orbital": {"eV": -0.27, "percent_on_the_guest": 0}, "lowest_empty_orbital": {"eV": 3.07, "percent_on_the_guest": 3}}}}, "DD-RSH-CAM": {"moments_and_shares": "Hirshfeld's and Voronoi's, in our DFT code", "nearest_atoms_of_the_replaced_atom_Å": {"Cd": [2.53, 2.53, 2.53, 2.54]}, "by_charge": {"+1": {"nearest_atoms_Å": {"Cd": [1.96, 1.98, 3.5, 3.57]}, "guest_off_its_site_Å": 0.64, "largest_move_of_a_host_atom_Å": 0.64, "the_cell's_moment_μB": 0, "highest_filled_orbital": {"eV": -0.27, "percent_on_the_guest": 0}, "lowest_empty_orbital": {"eV": 3.69, "percent_on_the_guest": 3}}, "-1": {"nearest_atoms_Å": {"Cd": [1.82, 1.91], "S": [3.21, 3.22]}, "guest_off_its_site_Å": 1.69, "largest_move_of_a_host_atom_Å": 0.64, "the_cell's_moment_μB": 0, "highest_filled_orbital": {"eV": 1.13, "percent_on_the_guest": 11}, "lowest_empty_orbital": {"eV": 4.0, "percent_on_the_guest": 1}}}}}, "structure": {"host": {"relaxed_in": "r²SCAN+rVV10", "relaxed_by": "our DFT code", "cell": {"a": 4.144, "c": 6.736}, "sites": [["Cd", "2b", "1/3", "2/3", 0], ["S", "2b", "1/3", "2/3", 0.3768]], "starting_structure": "a measured one from the Crystallography Open Database"}, "defect_in_r²SCAN+rVV10": {"supercell_vectors_Å": [[8.287, 0.0, -6.736], [-4.144, 7.177, -6.736], [4.144, 7.177, 6.736]], "the_16_nearest_atoms_from_the_guest_by_charge_Å": {"+1": [["Cd", 0.36, 1.83, 0.45], ["Cd", -1.41, -1.24, 0.42], ["Cd", 3.05, -1.75, 0.62], ["Cd", 0.47, -0.33, -3.54], ["S", -3.62, -0.26, -0.38], ["S", -1.57, 3.28, -0.35], ["S", -1.55, -1.49, 2.95], ["S", 0.5, 2.07, 2.98], ["Cd", 0.46, -0.28, 3.87], ["S", 2.44, 3.11, -0.36], ["S", -1.53, -3.69, -0.34], ["S", 2.54, -1.5, 3.02], ["Cd", -3.69, 2.14, 0.44], ["S", 0.47, 2.13, -3.77], ["S", -1.65, -1.55, -3.76], ["Cd", -1.63, 3.27, -2.87]], "-1": [["Cd", 0.82, 1.61, 0.06], ["Cd", -0.6, -1.78, -0.19], ["S", 1.07, 1.55, 2.61], ["S", -1.14, 2.86, -1.01], ["S", -3.0, -0.93, -0.88], ["Cd", 1.18, -1.24, -2.81], ["S", -0.98, -2.11, 2.4], ["Cd", 2.64, -2.02, -0.51], ["Cd", -3.09, 1.5, -0.12], ["Cd", 1.07, -0.91, 3.3], ["S", 2.98, 2.61, -0.84], ["S", -3.13, 1.49, 2.45], ["S", 3.03, -2.08, 2.18], ["S", 1.0, 1.22, -4.07], ["Cd", -1.08, 2.68, 3.34], ["S", -0.99, -4.31, -0.82]]}}}, "notes": {"on all the methods": ["Charges from +1 to −1 were calculated, in a supercell of 48 atoms whose images lie 10.7 Å apart. There, at one mean-value k-point, away from Γ, VASP relaxed 52 defect structures with PBEsol, and then, with r²SCAN+rVV10, the best at each charge that the defect held. A relaxation stops, often at its first step in the second functional, once it is predicted to gain under 4 meV more in the first or 8 meV in the second (16 after its first step), and that gain is counted. One that runs out of steps may have up to 50 meV left. The size correction (after Kumagai and Oba) uses a static permittivity of 8.5 to 9.1 by axis. Of the structures in PBEsol, 36 began from random distortions, at charges of +1, 0 and −1, and eleven of these came to no usable end. Where PBEsol left other forms near the best there, the lowest few were relaxed in r²SCAN+rVV10 too. Last, three in PBEsol began from the best structure of a nearby charge. That stage found no clearly lower state that is counted.", "Only the nearest neighbours are listed, so longer bonds may be left out.", "Every value leaves out spin–orbit coupling, which in r²SCAN+rVV10 hardly changes the host's gap.", "The host was relaxed with its symmetry kept. On a coarser k-mesh that both codes took, VASP's gap with the supercell's PAW files differs from our DFT code's in HSE06 by −0.007 eV (−0.3%), and in DD-RSH-CAM by +0.011 eV (+0.4%).", "DD-RSH-CAM's share of exact exchange comes from the electronic permittivity in r²SCAN, and wasn't made self-consistent. Fitted to the screening in the random-phase approximation on r²SCAN's bands, its inverse range is 1.25 Å⁻¹.", "The search can still miss a lower structure. In 91 settled defects of a random sample, twelve further random starting structures at each charge that they held lowered the least energy at some Fermi level by over 0.1 eV in 11, in r²SCAN's first supercell. The median of those falls was 0.4 eV (17% of the gap), and the largest 1.9 eV. Counting unstable charges too, 27 of 424 states fell by over 0.1 eV. This record's values include no such further random structures.", "To scale any error here, 0.1 eV is 4.5% of this crystal's gap in HSE06. The tests and other runs of ours that the methods' notes cite mostly used earlier builds of the programs."], "on r²SCAN+rVV10": ["Aligned by the mean electrostatic potential, HSE06's valence-band top lies 0.38 eV below r²SCAN+rVV10's, and its conduction-band bottom 0.26 eV above r²SCAN+rVV10's, whose gap is 1.60 eV with the supercell's settings. Unless it is said below, a deep level stays put while those edges move, so its depth changes by that edge's shift.", "With r²SCAN+rVV10, VASP also relaxed the states that are stable or nearly so in a larger supercell, of 96 atoms whose images lie 13.5 Å apart, and corrected them likewise. That changed their energies by +0.02 eV at +1, −0.02 eV at 0 and +0.08 eV at −1. The results include those changes, while the structures are the first cell's. Any other charge takes the change of the nearest one that was repeated. Counting from the valence-band top, the first cell alone gave (+1/−1) at 1.98 eV.", "The level (+1/−1) takes more than one electron at once (negative U), and there the charge 0 lies 0.19 eV higher by a hydrogen-like estimate.", "At a charge of +1, it has 2 Cd at 1.92 Å, where S had 4 Cd at 2.53 Å (of which 2 Cd are now 3.58 Å away), and lies 0.7 Å off the site. At a charge of −1, it has 2 Cd at 1.80 to 1.89 Å, where S had 4 Cd at 2.53 Å (of which 2 Cd are now 3.29 to 3.36 Å away), and lies 1.6 Å off the site, and 3 Cd atoms have moved 0.6 to 0.7 Å towards the defect's site.", "H₂ is taken as no richer than at 1000 K and 1 bar, and all else is at 0 K. ", "The chemical potentials rest on energies at 0 K in r²SCAN+rVV10, by our DFT code, of the elements, the host and any competing phases, each relaxed within its symmetry and searched for lower magnetic states in small cells. Those phases were picked from lists of known and predicted crystals by earlier calculations and learned potentials' estimates, so one may have been missed. Unmeasured cells that seem to be only the host with a little of the guest weren't counted."], "on HSE06": ["Our DFT code then relaxed the perfect cell and three of the defect's structures in HSE06, on the same lattice but without dispersion forces. The perfect cell's atoms hardly moved. The valence-band top and the gap of 2.23 eV are HSE06's by our DFT code for the crystal's own cell, whose atoms were relaxed likewise, but on a k-mesh and with its symmetry kept. That hardly changed the gap.", "At each structure's end our DFT code searched for a lower electronic state, with the net spin free. The atoms were held in that search, so it can miss a state that is lower only once they have moved. For the states that count it found none more than 0.03 eV lower.", "With r²SCAN+rVV10, VASP also relaxed the states that are stable or nearly so in a larger supercell, of 96 atoms whose images lie 13.5 Å apart, and corrected them likewise. That changed their energies by +0.02 eV at +1, −0.02 eV at 0 and +0.08 eV at −1. HSE06 wasn't run in that cell, and its energies at those charges are given the same changes. Any other charge takes the change of the nearest one that was repeated.", "As the Fermi level rises through the gap, the defect's charge goes from +1 to 0. (+1/0) is shallow: no deeper state of its electron was found, and a hydrogen-like model with a calculated band mass of 0.17 free-electron masses binds it by roughly 0.03 eV. No negative state was found to be stable in the gap (though the crossing (+1/−1) lies only 0.02 eV inside the conduction band).", "Counting from the valence-band top, the study from r²SCAN+rVV10's energies, in the same gap, has (+1/−1) at 2.01 eV.", "At a charge of +1, it has 2 Cd at 1.95 Å, where S had 4 Cd at 2.53 Å (of which 2 Cd are now 3.54 to 3.59 Å away), and lies 0.7 Å off the site.", "At a charge of −1 it can rearrange, but the best such structure that was found misses being stable by 0.07 eV where it comes nearest: it has 2 Cd at 1.82 to 1.90 Å, where S had 4 Cd at 2.53 Å (of which 2 Cd are now 3.35 to 3.42 Å away), and lies 1.7 Å off the site.", "The defect's own relaxation in HSE06 gained 0.01 eV at +1, 0.04 eV at 0 and 0.02 eV at −1.", "A shallow level's depth isn't the hybrid's own, since the model takes the mass and permittivity that the study in r²SCAN used."], "on DD-RSH-CAM": ["Our DFT code then relaxed the perfect cell and three of the defect's structures in DD-RSH-CAM, on the same lattice but without dispersion forces. The perfect cell's atoms hardly moved. The valence-band top and the gap of 2.81 eV are DD-RSH-CAM's by our DFT code for the crystal's own cell, whose atoms were relaxed likewise, but on a k-mesh and with its symmetry kept. That hardly changed the gap. DD-RSH-CAM's share of exact exchange falls from 100% at short range to 18% at long range, which is the inverse of the crystal's electronic permittivity, and is half way between at 0.4 Å.", "At each structure's end our DFT code searched for a lower electronic state, with the net spin free. The atoms were held in that search, so it can miss a state that is lower only once they have moved. For the states that count it found none more than 0.03 eV lower.", "With r²SCAN+rVV10, VASP also relaxed the states that are stable or nearly so in a larger supercell, of 96 atoms whose images lie 13.5 Å apart, and corrected them likewise. That changed their energies by +0.02 eV at +1, −0.02 eV at 0 and +0.08 eV at −1. DD-RSH-CAM wasn't run in that cell, and its energies at those charges are given the same changes. Any other charge takes the change of the nearest one that was repeated.", "As the Fermi level rises through the gap, the defect's charge goes from +1 to −1. (+1/−1) lies 2.65 eV above the valence-band top and 0.16 eV below the conduction-band bottom. It takes more than one electron at once (negative U), and there the charge 0 lies 0.13 eV higher by a hydrogen-like estimate.", "Counting from the valence-band top, the study from r²SCAN+rVV10's energies, in HSE06's gap of 2.2 eV, has (+1/−1) at 2.01 eV. That puts (+1/−1) 0.22 eV below HSE06's conduction-band bottom.", "At a charge of +1, it has 2 Cd at 1.97 Å, where S had 4 Cd at 2.53 Å (of which 2 Cd are now 3.50 to 3.57 Å away), and lies 0.6 Å off the site. At a charge of −1, it has 2 Cd at 1.82 to 1.91 Å, where S had 4 Cd at 2.53 Å (of which 2 Cd are now 3.37 to 3.44 Å away), and lies 1.7 Å off the site.", "The defect's own relaxation in DD-RSH-CAM gained 0.01 eV at +1, 0.04 eV at 0 and 0.03 eV at −1."]}, "run_times": ["HSE06 single point, with a search for lower states, in our DFT code (48 atoms): 20 s on one H100.", "HSE06 relaxation, with a search for lower states, in our DFT code (48 atoms): 13 s on one H200.", "HSE06 band edges of the host in our DFT code (4 atoms): 10 s on 16 vCPUs (AMD EPYC).", "HSE06 relaxation of the host's own cell in our DFT code (4 atoms): 7 s on 8 vCPUs (AMD EPYC).", "HSE06 relaxation, with a search for lower states, in our DFT code, 3 runs (48 atoms): 290 to 1,354 s each on 8 vCPUs (AMD EPYC, Intel Xeon).", "DD-RSH-CAM single point, with a search for lower states, in our DFT code (48 atoms): 22 s on one H200.", "DD-RSH-CAM relaxation, with a search for lower states, in our DFT code (48 atoms): 20 s on one H200.", "DD-RSH-CAM band edges of the host in our DFT code (4 atoms): 15 s on 16 vCPUs (AMD EPYC).", "DD-RSH-CAM relaxation of the host's own cell in our DFT code (4 atoms): 24 s on 8 vCPUs (Intel Xeon).", "DD-RSH-CAM relaxation, with a search for lower states, in our DFT code, 3 runs (48 atoms): 1,275 to 2,159 s each on 8 vCPUs (Intel Xeon).", "HSE06 single point of a reference in our DFT code, 2 runs (2 to 32 atoms): 5 to 83 s each on 8 vCPUs (AMD EPYC).", "r²SCAN+rVV10 single point, with a search for lower states, in our DFT code, 3 runs (48 atoms): 33 to 66 s each on 8 vCPUs (AMD EPYC, Intel Xeon).", "r²SCAN+rVV10 single point of a reference in our DFT code, 2 runs (2 to 32 atoms): 4 to 7 s each on 8 vCPUs (AMD EPYC)."]}